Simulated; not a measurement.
{"series": "dissociative adsorption, as the cover of the other sites changes (reaction: SiF₄(g) → SiF₃* + F*; crystal: Si; face: (001)-2×1; at the two atoms of one dimer (bare Si and bare Si))", "what_changes": "the cover of the other sites", "about": "These values are gathered from the members' own records, and the series may have further members that aren't given here. A pair of members is compared in the methods that have both. The methods disagree on it if two put it in opposite orders, each by more than any stated margin, and it's otherwise too close to tell if one is within that margin. Signs are counted likewise. A percentage is null where the mean size is within the margin. Agreement between methods doesn't show that they're right.", "quantities": [{"quantity": "the barrier from the lowest earlier minimum on the surface to the saddle, in eV", "methods_and_checks": ["Plane-wave PAW DFT on slabs in VASP 6.6.1, with no zero-point terms. A learned potential proposed the structures, r²SCAN+rVV10 converged them, and any other method is a single point on those. This sort of step missed our check against measurements. Against 3 measured activation energies of hydrides' and HCl's sticking on Si(001) and Ge(001), with zero-point terms added and the lowest of our mechanisms for each, r²SCAN+rVV10 was off by 0.33 eV on average (98% of their mean size), and too low in each. On the same structures the error was 0.26 eV (77%) in HSE06-D3(BJ), 0.21 eV (62%) in rev-vdW-DF2, 0.19 eV (57%) in RPBE. An apparent activation energy of sticking is only a rough measure of the saddle's energy from the gas. These checks, and any counts of repeated searches, are from calculations in our DFT code, another code. On our DFT code's structures for 81 cases, VASP's barriers and energies differed from that code's by a mean 0.016 eV in r²SCAN+rVV10 (1.4% of their mean size), by 0.009 eV or less in HSE06-D3(BJ) and RPBE (under 1%), and by 0.031 eV in rev-vdW-DF2 (3%). In the 38 quickest of 64 cases that were repeated whole, r²SCAN+rVV10's values differed by a median 0.013 eV (1%). But three of those searches ended with another path or site, and had values up to fourfold, or 1.5 eV, apart. RPBE has no dispersion term, so can put a state that dispersion binds, as it does a large adsorbed molecule, far too high. The methods' agreement is therefore also counted without it. A value “on a cluster” is a hybrid's on the slab, corrected to the named method on a cluster that is cut from it, and so isn't independent of that hybrid's."], "members": [{"member": "Cl", "r²SCAN+rVV10": 0.4, "HSE06-D3(BJ)": 0.47, "rev-vdW-DF2": 0.43, "RPBE": 0.69, "ωB97M-V on a cluster": 0.44}, {"member": "H", "r²SCAN+rVV10": 0.31, "HSE06-D3(BJ)": 0.33, "rev-vdW-DF2": 0.27, "RPBE": 0.35, "ωB97M-V on a cluster": 0.26}], "agreement": {"margin": 0.03, "all methods but RPBE and ωB97M-V on a cluster": {"on_each_member's_sign": {"agree": 2, "disagree": 0}, "on_each_pair's_order": {"agree": 1, "disagree": 0}}, "all methods": {"on_each_member's_sign": {"agree": 2, "disagree": 0}, "on_each_pair's_order": {"agree": 1, "disagree": 0}}, "HSE06-D3(BJ) against r²SCAN+rVV10": {"on_each_member's_sign": {"agree": 2, "disagree": 0}, "on_each_pair's_order": {"agree": 1, "disagree": 0}, "mean_difference": 0.045, "mean_absolute_difference_as_percent_of_the_mean_size": 12.7, "mean_absolute_difference_in_changes_between_members_as_percent_of_their_mean_size": 55.6}, "rev-vdW-DF2 against r²SCAN+rVV10": {"on_each_member's_sign": {"agree": 2, "disagree": 0}, "on_each_pair's_order": {"agree": 1, "disagree": 0}, "mean_difference": -0.005, "mean_absolute_difference_as_percent_of_the_mean_size": 9.9, "mean_absolute_difference_in_changes_between_members_as_percent_of_their_mean_size": 77.8}, "RPBE against r²SCAN+rVV10": {"on_each_member's_sign": {"agree": 2, "disagree": 0}, "on_each_pair's_order": {"agree": 1, "disagree": 0}, "mean_difference": 0.165, "mean_absolute_difference_as_percent_of_the_mean_size": 46.5, "mean_absolute_difference_in_changes_between_members_as_percent_of_their_mean_size": 277.8}, "ωB97M-V on a cluster against r²SCAN+rVV10": {"on_each_member's_sign": {"agree": 2, "disagree": 0}, "on_each_pair's_order": {"agree": 1, "disagree": 0}, "mean_difference": -0.005, "mean_absolute_difference_as_percent_of_the_mean_size": 12.7, "mean_absolute_difference_in_changes_between_members_as_percent_of_their_mean_size": 100.0}}}, {"quantity": "the largest rise on the whole way from the reactants to the products, any desorption included, in eV", "methods_and_checks": ["Plane-wave PAW DFT on slabs in VASP 6.6.1, with no zero-point terms. A learned potential proposed the structures, r²SCAN+rVV10 converged them, and any other method is a single point on those. This sort of step missed our check against measurements. Against 3 measured activation energies of hydrides' and HCl's sticking on Si(001) and Ge(001), with zero-point terms added and the lowest of our mechanisms for each, r²SCAN+rVV10 was off by 0.33 eV on average (98% of their mean size), and too low in each. On the same structures the error was 0.26 eV (77%) in HSE06-D3(BJ), 0.21 eV (62%) in rev-vdW-DF2, 0.19 eV (57%) in RPBE. An apparent activation energy of sticking is only a rough measure of the saddle's energy from the gas. These checks, and any counts of repeated searches, are from calculations in our DFT code, another code. On our DFT code's structures for 81 cases, VASP's barriers and energies differed from that code's by a mean 0.016 eV in r²SCAN+rVV10 (1.4% of their mean size), by 0.009 eV or less in HSE06-D3(BJ) and RPBE (under 1%), and by 0.031 eV in rev-vdW-DF2 (3%). In the 38 quickest of 64 cases that were repeated whole, r²SCAN+rVV10's values differed by a median 0.013 eV (1%). But three of those searches ended with another path or site, and had values up to fourfold, or 1.5 eV, apart. RPBE has no dispersion term, so can put a state that dispersion binds, as it does a large adsorbed molecule, far too high. The methods' agreement is therefore also counted without it. A value “on a cluster” is a hybrid's on the slab, corrected to the named method on a cluster that is cut from it, and so isn't independent of that hybrid's."], "members": [{"member": "Cl", "r²SCAN+rVV10": 0.4, "HSE06-D3(BJ)": 0.47, "rev-vdW-DF2": 0.43, "RPBE": 0.81, "ωB97M-V on a cluster": 0.44}, {"member": "H", "r²SCAN+rVV10": 0.31, "HSE06-D3(BJ)": 0.33, "rev-vdW-DF2": 0.27, "RPBE": 0.52, "ωB97M-V on a cluster": 0.26}], "agreement": {"margin": 0.03, "all methods but RPBE and ωB97M-V on a cluster": {"on_each_member's_sign": {"agree": 2, "disagree": 0}, "on_each_pair's_order": {"agree": 1, "disagree": 0}}, "all methods": {"on_each_member's_sign": {"agree": 2, "disagree": 0}, "on_each_pair's_order": {"agree": 1, "disagree": 0}}, "HSE06-D3(BJ) against r²SCAN+rVV10": {"on_each_member's_sign": {"agree": 2, "disagree": 0}, "on_each_pair's_order": {"agree": 1, "disagree": 0}, "mean_difference": 0.045, "mean_absolute_difference_as_percent_of_the_mean_size": 12.7, "mean_absolute_difference_in_changes_between_members_as_percent_of_their_mean_size": 55.6}, "rev-vdW-DF2 against r²SCAN+rVV10": {"on_each_member's_sign": {"agree": 2, "disagree": 0}, "on_each_pair's_order": {"agree": 1, "disagree": 0}, "mean_difference": -0.005, "mean_absolute_difference_as_percent_of_the_mean_size": 9.9, "mean_absolute_difference_in_changes_between_members_as_percent_of_their_mean_size": 77.8}, "RPBE against r²SCAN+rVV10": {"on_each_member's_sign": {"agree": 2, "disagree": 0}, "on_each_pair's_order": {"agree": 1, "disagree": 0}, "mean_difference": 0.31, "mean_absolute_difference_as_percent_of_the_mean_size": 87.3, "mean_absolute_difference_in_changes_between_members_as_percent_of_their_mean_size": 222.2}, "ωB97M-V on a cluster against r²SCAN+rVV10": {"on_each_member's_sign": {"agree": 2, "disagree": 0}, "on_each_pair's_order": {"agree": 1, "disagree": 0}, "mean_difference": -0.005, "mean_absolute_difference_as_percent_of_the_mean_size": 12.7, "mean_absolute_difference_in_changes_between_members_as_percent_of_their_mean_size": 100.0}}}, {"quantity": "the saddle's energy from the gas, in eV", "methods_and_checks": ["Plane-wave PAW DFT on slabs in VASP 6.6.1, with no zero-point terms. A learned potential proposed the structures, r²SCAN+rVV10 converged them, and any other method is a single point on those. This sort of step missed our check against measurements. Against 3 measured activation energies of hydrides' and HCl's sticking on Si(001) and Ge(001), with zero-point terms added and the lowest of our mechanisms for each, r²SCAN+rVV10 was off by 0.33 eV on average (98% of their mean size), and too low in each. On the same structures the error was 0.26 eV (77%) in HSE06-D3(BJ), 0.21 eV (62%) in rev-vdW-DF2, 0.19 eV (57%) in RPBE. An apparent activation energy of sticking is only a rough measure of the saddle's energy from the gas. These checks, and any counts of repeated searches, are from calculations in our DFT code, another code. On our DFT code's structures for 81 cases, VASP's barriers and energies differed from that code's by a mean 0.016 eV in r²SCAN+rVV10 (1.4% of their mean size), by 0.009 eV or less in HSE06-D3(BJ) and RPBE (under 1%), and by 0.031 eV in rev-vdW-DF2 (3%). In the 38 quickest of 64 cases that were repeated whole, r²SCAN+rVV10's values differed by a median 0.013 eV (1%). But three of those searches ended with another path or site, and had values up to fourfold, or 1.5 eV, apart. RPBE has no dispersion term, so can put a state that dispersion binds, as it does a large adsorbed molecule, far too high. The methods' agreement is therefore also counted without it. A value “on a cluster” is a hybrid's on the slab, corrected to the named method on a cluster that is cut from it, and so isn't independent of that hybrid's."], "members": [{"member": "Cl", "r²SCAN+rVV10": 0.08, "HSE06-D3(BJ)": 0.11, "rev-vdW-DF2": 0.13, "RPBE": 0.81, "ωB97M-V on a cluster": 0.07}, {"member": "H", "r²SCAN+rVV10": 0.03, "HSE06-D3(BJ)": 0.03, "rev-vdW-DF2": 0.03, "RPBE": 0.52, "ωB97M-V on a cluster": -0.03}], "agreement": {"margin": 0.03, "all methods but RPBE and ωB97M-V on a cluster": {"on_each_member's_sign": {"agree": 1, "disagree": 0, "too_close_to_tell": 1}, "on_each_pair's_order": {"agree": 1, "disagree": 0}}, "all methods": {"on_each_member's_sign": {"agree": 1, "disagree": 0, "too_close_to_tell": 1}, "on_each_pair's_order": {"agree": 1, "disagree": 0}}, "HSE06-D3(BJ) against r²SCAN+rVV10": {"on_each_member's_sign": {"agree": 1, "disagree": 0, "too_close_to_tell": 1}, "on_each_pair's_order": {"agree": 1, "disagree": 0}, "mean_difference": 0.015, "mean_absolute_difference_as_percent_of_the_mean_size": 27.3, "mean_absolute_difference_in_changes_between_members_as_percent_of_their_mean_size": 60.0}, "rev-vdW-DF2 against r²SCAN+rVV10": {"on_each_member's_sign": {"agree": 1, "disagree": 0, "too_close_to_tell": 1}, "on_each_pair's_order": {"agree": 1, "disagree": 0}, "mean_difference": 0.025, "mean_absolute_difference_as_percent_of_the_mean_size": 45.5, "mean_absolute_difference_in_changes_between_members_as_percent_of_their_mean_size": 100.0}, "RPBE against r²SCAN+rVV10": {"on_each_member's_sign": {"agree": 1, "disagree": 0, "too_close_to_tell": 1}, "on_each_pair's_order": {"agree": 1, "disagree": 0}, "mean_difference": 0.61, "mean_absolute_difference_as_percent_of_the_mean_size": 1109.1, "mean_absolute_difference_in_changes_between_members_as_percent_of_their_mean_size": 480.0}, "ωB97M-V on a cluster against r²SCAN+rVV10": {"on_each_member's_sign": {"agree": 1, "disagree": 0, "too_close_to_tell": 1}, "on_each_pair's_order": {"agree": 1, "disagree": 0}, "mean_difference": -0.035, "mean_absolute_difference_as_percent_of_the_mean_size": 63.6, "mean_absolute_difference_in_changes_between_members_as_percent_of_their_mean_size": 100.0}}}, {"quantity": "the adsorption energy, in eV", "methods_and_checks": ["Plane-wave PAW DFT on slabs in VASP 6.6.1, with no zero-point terms. A learned potential proposed the structures, r²SCAN+rVV10 converged them, and any other method is a single point on those. This sort of step missed our check against measurements. Against 3 measured activation energies of hydrides' and HCl's sticking on Si(001) and Ge(001), with zero-point terms added and the lowest of our mechanisms for each, r²SCAN+rVV10 was off by 0.33 eV on average (98% of their mean size), and too low in each. On the same structures the error was 0.26 eV (77%) in HSE06-D3(BJ), 0.21 eV (62%) in rev-vdW-DF2, 0.19 eV (57%) in RPBE. An apparent activation energy of sticking is only a rough measure of the saddle's energy from the gas. These checks, and any counts of repeated searches, are from calculations in our DFT code, another code. On our DFT code's structures for 81 cases, VASP's barriers and energies differed from that code's by a mean 0.016 eV in r²SCAN+rVV10 (1.4% of their mean size), by 0.009 eV or less in HSE06-D3(BJ) and RPBE (under 1%), and by 0.031 eV in rev-vdW-DF2 (3%). In the 38 quickest of 64 cases that were repeated whole, r²SCAN+rVV10's values differed by a median 0.013 eV (1%). But three of those searches ended with another path or site, and had values up to fourfold, or 1.5 eV, apart. RPBE has no dispersion term, so can put a state that dispersion binds, as it does a large adsorbed molecule, far too high. The methods' agreement is therefore also counted without it. A value “on a cluster” is a hybrid's on the slab, corrected to the named method on a cluster that is cut from it, and so isn't independent of that hybrid's."], "members": [{"member": "Cl", "r²SCAN+rVV10": -0.33, "HSE06-D3(BJ)": -0.36, "rev-vdW-DF2": -0.3, "RPBE": 0.12, "ωB97M-V on a cluster": -0.37}, {"member": "H", "r²SCAN+rVV10": -0.28, "HSE06-D3(BJ)": -0.31, "rev-vdW-DF2": -0.24, "RPBE": 0.17, "ωB97M-V on a cluster": -0.29}], "agreement": {"margin": 0.03, "all methods but RPBE and ωB97M-V on a cluster": {"on_each_member's_sign": {"agree": 2, "disagree": 0}, "on_each_pair's_order": {"agree": 1, "disagree": 0}}, "all methods": {"on_each_member's_sign": {"agree": 0, "disagree": 2}, "on_each_pair's_order": {"agree": 1, "disagree": 0}}, "HSE06-D3(BJ) against r²SCAN+rVV10": {"on_each_member's_sign": {"agree": 2, "disagree": 0}, "on_each_pair's_order": {"agree": 1, "disagree": 0}, "mean_difference": -0.03, "mean_absolute_difference_as_percent_of_the_mean_size": 9.8, "mean_absolute_difference_in_changes_between_members_as_percent_of_their_mean_size": 0.0}, "rev-vdW-DF2 against r²SCAN+rVV10": {"on_each_member's_sign": {"agree": 2, "disagree": 0}, "on_each_pair's_order": {"agree": 1, "disagree": 0}, "mean_difference": 0.035, "mean_absolute_difference_as_percent_of_the_mean_size": 11.5, "mean_absolute_difference_in_changes_between_members_as_percent_of_their_mean_size": 20.0}, "RPBE against r²SCAN+rVV10": {"on_each_member's_sign": {"agree": 0, "disagree": 2}, "on_each_pair's_order": {"agree": 1, "disagree": 0}, "mean_difference": 0.45, "mean_absolute_difference_as_percent_of_the_mean_size": 147.5, "mean_absolute_difference_in_changes_between_members_as_percent_of_their_mean_size": 0.0}, "ωB97M-V on a cluster against r²SCAN+rVV10": {"on_each_member's_sign": {"agree": 2, "disagree": 0}, "on_each_pair's_order": {"agree": 1, "disagree": 0}, "mean_difference": -0.025, "mean_absolute_difference_as_percent_of_the_mean_size": 8.2, "mean_absolute_difference_in_changes_between_members_as_percent_of_their_mean_size": 60.0}}}, {"quantity": "the reaction energy, in eV", "methods_and_checks": ["Plane-wave PAW DFT on slabs in VASP 6.6.1, with no zero-point terms. A learned potential proposed the structures, r²SCAN+rVV10 converged them, and any other method is a single point on those. This sort of step missed our check against measurements. Against 3 measured activation energies of hydrides' and HCl's sticking on Si(001) and Ge(001), with zero-point terms added and the lowest of our mechanisms for each, r²SCAN+rVV10 was off by 0.33 eV on average (98% of their mean size), and too low in each. On the same structures the error was 0.26 eV (77%) in HSE06-D3(BJ), 0.21 eV (62%) in rev-vdW-DF2, 0.19 eV (57%) in RPBE. An apparent activation energy of sticking is only a rough measure of the saddle's energy from the gas. These checks, and any counts of repeated searches, are from calculations in our DFT code, another code. On our DFT code's structures for 81 cases, VASP's barriers and energies differed from that code's by a mean 0.016 eV in r²SCAN+rVV10 (1.4% of their mean size), by 0.009 eV or less in HSE06-D3(BJ) and RPBE (under 1%), and by 0.031 eV in rev-vdW-DF2 (3%). In the 38 quickest of 64 cases that were repeated whole, r²SCAN+rVV10's values differed by a median 0.013 eV (1%). But three of those searches ended with another path or site, and had values up to fourfold, or 1.5 eV, apart. RPBE has no dispersion term, so can put a state that dispersion binds, as it does a large adsorbed molecule, far too high. The methods' agreement is therefore also counted without it. A value “on a cluster” is a hybrid's on the slab, corrected to the named method on a cluster that is cut from it, and so isn't independent of that hybrid's."], "members": [{"member": "Cl", "r²SCAN+rVV10": -1.82, "HSE06-D3(BJ)": -1.81, "rev-vdW-DF2": -1.64, "RPBE": -1.01, "ωB97M-V on a cluster": -1.78}, {"member": "H", "r²SCAN+rVV10": -1.99, "HSE06-D3(BJ)": -2.04, "rev-vdW-DF2": -1.88, "RPBE": -1.47, "ωB97M-V on a cluster": -2.03}], "agreement": {"margin": 0.03, "all methods but RPBE and ωB97M-V on a cluster": {"on_each_member's_sign": {"agree": 2, "disagree": 0}, "on_each_pair's_order": {"agree": 1, "disagree": 0}}, "all methods": {"on_each_member's_sign": {"agree": 2, "disagree": 0}, "on_each_pair's_order": {"agree": 1, "disagree": 0}}, "HSE06-D3(BJ) against r²SCAN+rVV10": {"on_each_member's_sign": {"agree": 2, "disagree": 0}, "on_each_pair's_order": {"agree": 1, "disagree": 0}, "mean_difference": -0.02, "mean_absolute_difference_as_percent_of_the_mean_size": 1.6, "mean_absolute_difference_in_changes_between_members_as_percent_of_their_mean_size": 35.3}, "rev-vdW-DF2 against r²SCAN+rVV10": {"on_each_member's_sign": {"agree": 2, "disagree": 0}, "on_each_pair's_order": {"agree": 1, "disagree": 0}, "mean_difference": 0.145, "mean_absolute_difference_as_percent_of_the_mean_size": 7.6, "mean_absolute_difference_in_changes_between_members_as_percent_of_their_mean_size": 41.2}, "RPBE against r²SCAN+rVV10": {"on_each_member's_sign": {"agree": 2, "disagree": 0}, "on_each_pair's_order": {"agree": 1, "disagree": 0}, "mean_difference": 0.665, "mean_absolute_difference_as_percent_of_the_mean_size": 34.9, "mean_absolute_difference_in_changes_between_members_as_percent_of_their_mean_size": 170.6}, "ωB97M-V on a cluster against r²SCAN+rVV10": {"on_each_member's_sign": {"agree": 2, "disagree": 0}, "on_each_pair's_order": {"agree": 1, "disagree": 0}, "mean_difference": 0.0, "mean_absolute_difference_as_percent_of_the_mean_size": 2.1, "mean_absolute_difference_in_changes_between_members_as_percent_of_their_mean_size": 47.1}}}]}